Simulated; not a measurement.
{"formula": "KGe3TaO9", "space_group": "P-6c2", "property": "surface energy and band edges", "of": {"face": "(1 0 -1 2)", "terminations": ["half a plane of O, with O at 0.97 Å and 2 O at 1.37 Å beneath it as cut", "half a plane of O, with Ge at 0.33 Å beneath it as cut"]}, "method": {"name": "r²SCAN on a slab", "program": "dft"}, "notes": ["The cut leaves half of one plane on each side, and a face that ends in a whole plane can have very different values.", "The cut breaks 8.1 K–O (2.93 to 3.56 Å), 2.7 Ge–O (1.73 Å) and 2.7 Ta–O (1.97 Å) bonds per nm², for the two new faces together.", "The slab's two sides differ, so its energy and stress are their means, and any pair of numbers is in the order of the terminations.", "The slab is bare and stoichiometric. A learned potential (PET-OMat) chose its cut.", "The values leave out spin–orbit coupling.", "The remaining notes are on the crystal's structure and ground state.", "In a wide-gap oxide of Ti, V, Nb, Ta, Mo or W, the gap in r²SCAN is typically 0 to 15% below the measured edge of absorption, by our tests."], "caution": "Some of these results are doubtful; see the notes after them.", "structure": {"cell": {"a": 6.99, "c": 10.215}, "sites": [["K", "2a", 0, 0, 0], ["Ge", "6k", 0.4485, 0.0429, 0.25], ["Ta", "2c", "1/3", "2/3", 0], ["O", "6k", 0.4013, 0.2676, 0.25], ["O", "12l", 0.1066, 0.429, 0.1099]], "relaxed_in": "r²SCAN", "starting_structure": "a measured one from the Crystallography Open Database", "slab": {"atoms": 140, "thickness_A": 19.5, "surface_cell": {"a": 6.99, "b": 15.84, "gamma": 90.0}}}, "values": {"mean_surface_energy_J_per_m2": null, "ionisation_energy_eV": null, "electron_affinity_eV": null}, "ground_state": {"method": "r²SCAN", "program": "dft", "energy_above_hull_meV_per_atom": 12, "magnetic_order": "none"}, "notes_on_the_results": {"notes": ["As cut, the slab has an electric field inside, from a polar cut or from charge that passes between its sides, and it wasn't relaxed. Another termination of this face needn't have one. Such a field tilts a slab's levels, and makes its energy depend on its thickness. So its figures are unreliable, and none is given as a value."], "on_the_method": {"known_error": "None applies, since it gives no value."}}, "run_times": {"this_property": ["The learned potential PET-OMat, first guess at the structure, which DFT may not use (28 atoms): 14 s on 4 vCPUs (AMD EPYC).", "The learned potential PET-OMat, screening and relaxations of candidate slabs, 8 runs: from 8 s (at most 128 atoms) to 18 min (at most 128 atoms, 9 faces) on 16 vCPUs, summing to 57 min.", "r²SCAN single point, 31 runs: from 15 s (56 atoms, 18 k-points) to 17 min (224 atoms, 18 k-points, cell with vacuum) on 16 vCPUs (AMD EPYC), summing to 2.6 h.", "r²SCAN single point, 3 runs (28 atoms): from 32 s (28 k-points) to 48 s (42 k-points) on 4 vCPUs (AMD EPYC), summing to 1.9 min.", "r²SCAN relaxation in a fixed cell, 3 runs (cell with vacuum): from 6.2 min (140 atoms, 2 k-points, 26 steps) to 21 min (224 atoms, 8 k-points, 14 steps) on 16 vCPUs, summing to 35 min.", "r²SCAN single point with band energies (224 atoms, 18 k-points, bands at 10 k-points, cell with vacuum): 11 min on 32 vCPUs (AMD EPYC).", "r²SCAN single point with band energies (28 atoms, 18 k-points, bands at 1 k-point): 15 s on 4 vCPUs (AMD EPYC).", "HSE06 single point with band energies (28 atoms, 18 k-points, bands at 1 k-point): 38 s on 16 vCPUs (AMD EPYC).", "Together these used 72 vCPU-hours.", "These runs were for 9 cuts of its faces together."]}}